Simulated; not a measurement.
{"step": "CH3CH2CHC* → CH3CHCHC* + H*", "face": "Mo₃Si(110)", "about": "Part of a network of reactions for the thermal atomic layer deposition of Mo3Si on itself. The slab was cut from the crystal at rev-vdW-DF2's lattice (a = 4.891 Å), and is 6.7 Å thick, with its lowest 44% of atoms held and Si outermost. In rev-vdW-DF2 it had the lowest surface energy of 15 endings of 5 low-index faces that aren't polar, each in its smallest cell, at chemical potentials midway between those of the film's equilibria with its two neighbouring solids. In rev-vdW-DF2's tests of this slab with Cl, CO and an adatom, a finer k-mesh than the energies' moved an energy of adsorption by up to 0.008 eV (0.5%), a wider cell (where the site was the same) by 0.005 eV (0.3%), and more held layers by 0.05 eV (3.1%), where the percentages are of those energies' mean size.", "method": "Plane-wave PAW DFT in our DFT code. rev-vdW-DF2 made the structures and vibrations, from starts that learned potentials proposed, and r²SCAN+rVV10, optB88-vdW and RPBE are single points on those structures. optB88-vdW is close kin to rev-vdW-DF2, so their agreement shows little, and RPBE has no dispersion, so it binds large fragments too weakly. A star marks what is adsorbed. Each fragment is alone in its cell on a clean face, where a film that grows is crowded and rough. Energies are electronic, with no zero-point energy unless they say so. The slab is Mo48Si24, with its lowest 32 atoms held, in a cell of 1.35 nm² by 25 Å, with a dipole correction. Its k-mesh is 2×2 shifted for structures and 3×3 shifted for energies, which are extrapolated from a Gaussian smearing of 0.2 eV. Each energy had a search for lower electronic states. rev-vdW-DF2's also tested for a magnet, and the other methods have spin only where it found one. Wavenumbers are with the slab held still, so by the reduced mass the stretch of a bond to one of its atoms is too low, by up to about half where that atom is much the lighter. Reactants and products are each at their lowest found, and apart, from runs that aren't among those timed here. Atoms count as bonded within 1.22 times the sum of their covalent radii plus 0.1 Å, and hollows of different stacking aren't told apart.", "search": "The learned potential PET-MAD began 18 scans and 40 guesses with the bonds half made, and refined the lowest, which it also tried at 24 other places. Another learned potential climbed from 32 copies of the lowest tops. DFT tried 4 of the lowest paths, and a lower one may exist. Moves between sites and conformers are taken to be faster than the step. One calculator jumped between all these structures, which is the likely cause of any warning on its trajectory's energy.", "known_errors": ["Against 15 barriers of small molecules on Ru, Rh, Ir and NiAl, derived from measurements (three are those of functionals that match molecular beams, one of them RPBE), the mean absolute error was 0.41 eV (46% of the mean size) in rev-vdW-DF2, 0.50 (55%) in r²SCAN+rVV10, 0.35 (39%) in optB88-vdW and 0.16 (18%) in RPBE. On average rev-vdW-DF2 put the 7 from the gas 0.56 eV (77%) too low, the 5 splittings on the surface 0.29 eV (31%) too low and the 3 recombinations 0.28 eV (22%) too high. In rev-vdW-DF2, 29 differences between them of over 0.2 eV (0.87 on average) were 58% off, and 86% had the right sign. So rev-vdW-DF2 missed our pass mark (0.2 eV and 25%, with differences under 50% off and 85% right in sign). RPBE met it. Trends between faces are barely tested. No measured case had a halogen, a precursor or a large ligand, or was on Mo or a silicide.", "A random 162 steps were searched again on PET-MAD alone, about three times as hard and from another seed. In rev-vdW-DF2 its top was over 0.1 eV lower (about 14% of a typical barrier) in 24, and that much higher in 11. Only 10 of the lower ones were converged saddles that lead to the products, and those were at most 0.5 eV lower.", "As a test of the program alone, VASP made r²SCAN+rVV10 single points on the same structures for 1099 steps of smaller fragments without spin. Its barriers differed from our DFT code's by a mean 0.004 eV (0.6% of their mean size), and by at most 0.03."], "outcome": "The top is a saddle that was converged on DFT's forces, with a negative curvature along its mode. DFT relaxations from its two sides gave the structures before and after it. Those could stop at 0.05 eV/Å, so either may be a shelf and no true minimum.", "top_above_the_reactants_eV": {"rev-vdW-DF2": 1.01, "r²SCAN+rVV10": 1.07, "optB88-vdW": 1.12, "RPBE": 1.26, "range": "0.25 eV, 22% of their mean size (0.11 eV without RPBE)"}, "reaction_energy_eV": {"rev-vdW-DF2": 0.23, "r²SCAN+rVV10": 0.18, "optB88-vdW": 0.33, "RPBE": 0.44, "range": "0.26 eV, 88% of their mean size (0.15 eV without RPBE)", "signs": "agree"}, "rates": {"about": "By transition-state theory, at kT/h over the highest in free energy of the top and the two sides, with no tunnelling, diffusion or count of equivalent paths. Where two fragments meet, a constant is per site, and is to be multiplied by both coverages. The adsorbate's atoms vibrate harmonically on a rigid slab, with imaginary modes and those under 50 cm⁻¹ raised to that, which understates the entropy of what is loosely bound.", "°C": [200, 300, 400], "forward": {"rev-vdW-DF2_zero_point_change_to_the_top_eV": -0.16, "rev-vdW-DF2_prefactor_over_the_top_at_300_°C_per_s": "2.3e+12", "log10_rate_constant_per_s": {"rev-vdW-DF2": [3.2, 4.8, 6.0], "r²SCAN+rVV10": [2.6, 4.3, 5.6], "optB88-vdW": [2.0, 3.9, 5.2], "RPBE": [0.5, 2.6, 4.1], "range": [2.7, 2.2, 1.9], "range_without_RPBE": [1.2, 0.9, 0.8]}}, "backward": {"rev-vdW-DF2_zero_point_change_to_the_top_eV": -0.04, "rev-vdW-DF2_prefactor_over_the_top_at_300_°C_per_s": "1.3e+13", "log10_rate_constant_per_s": {"rev-vdW-DF2": [5.1, 6.6, 7.6], "r²SCAN+rVV10": [4.0, 5.6, 6.8], "optB88-vdW": [5.1, 6.5, 7.6], "RPBE": [4.7, 6.2, 7.3], "range": [1.1, 1.0, 0.8], "range_without_RPBE": [1.1, 1.0, 0.8]}}}, "in_rev-vdW-DF2": {"apart": {"CH3CH2CHC*": "C to 2 Mo and 1 Si; C to 1 Mo", "CH3CHCHC*": "C to 2 Mo and 1 Si; C to 1 Mo; C to 1 Si", "H*": "H to 3 Mo"}, "along_the_path": {"before": {"eV_against_the_top_on_the_structures_mesh": -1.01, "parting_C4–H5_Å": 1.1, "bonded": "C to 2 Mo and 1 Si; C to 1 Mo"}, "top": {"eV_against_the_top_on_the_structures_mesh": 0.0, "parting_C4–H5_Å": 1.64, "bonded": "C to 2 Mo and 1 Si; C to 1 Mo (×2); H to 1 Mo"}, "after": {"eV_against_the_top_on_the_structures_mesh": -0.46, "parting_C4–H5_Å": 2.58, "bonded": "C to 2 Mo and 1 Si; C to 1 Mo (×2); H to 3 Mo"}}, "at_the_top": {"bonds_to_the_slab_Å": {"C1–Si(s)": [1.87], "C1–Mo(s)": [2.12, 2.27], "C2–Mo(s)": [2.27], "C4–Mo(s)": [2.48], "H5–Mo(s)": [1.81]}, "own_bonds_Å": {"C1–C2": 1.43, "C2–C4": 1.44, "C4–C7": 1.5}, "bader_charge_e": -1.38, "bader_charges_e": {"C1": -1.15, "C2": -0.12, "C4": -0.09, "C7": 0.02}, "work_function_eV": {"clean": 4.7, "with_it": 4.36}, "d_band_centre_of_the_bonded_atoms_when_clean_eV": -0.28, "largest_move_of_a_slab_atom_Å": 0.29, "wavenumbers_cm-1": "964i 87 138 216 241 280 313 388 432 523 536 607 828 899 981 1045 1090 1168 1184 1274 1356 1383 1424 1438 1597 2925 2954 2981 3011 3018", "structure_Å": "C1 0.00 0.00 1.03; C2 1.10 -0.40 1.85; H3 1.09 -1.35 2.39; C4 2.26 0.45 1.93; H5 2.86 0.75 0.43; H6 2.05 1.53 1.92; C7 3.43 0.07 2.79; H8 4.37 0.50 2.40; H9 3.29 0.47 3.80; H10 3.55 -1.02 2.86; Mo(s) -1.31 -0.75 -0.46; Mo(s) 1.76 -0.47 -0.32; Si(s) 0.07 1.57 0.01"}}, "run_times": ["a search for a fragment's poses with the learned potential PET-MAD (82 atoms): 580 s on 16 vCPUs (Intel Xeon).", "a search for a step's saddles with the learned potential PET-MAD (82 atoms): 939 s on 16 vCPUs (AMD EPYC).", "rev-vdW-DF2 search for a saddle and its ends in our DFT code, with the learned potential PET-MAD choosing the steps, 2 runs (82 atoms): 473 to 1,981 s each on 16 vCPUs (AMD EPYC, Intel Xeon).", "rev-vdW-DF2 relaxation of a slab in our DFT code (72 atoms): 31 s on 16 vCPUs (AMD EPYC).", "rev-vdW-DF2 single point on a slab in our DFT code, with a search for lower electronic states, 3 runs (72 to 82 atoms): 15 to 293 s each on 16 vCPUs (AMD EPYC).", "r²SCAN+rVV10 single point on a slab in our DFT code, with a search for lower electronic states, 2 runs (72 to 82 atoms): 108 to 168 s each on 16 vCPUs (AMD EPYC).", "optB88-vdW single point on a slab in our DFT code, with a search for lower electronic states, 2 runs (72 to 82 atoms): 43 to 129 s each on 16 vCPUs (AMD EPYC).", "RPBE single point on a slab in our DFT code, with a search for lower electronic states, 2 runs (72 to 82 atoms): 35 to 97 s each on 16 vCPUs (AMD EPYC).", "searches for saddles and their ends with a learned potential, and not DFT (82 atoms): 14 s on one shared H100.", "rev-vdW-DF2 force constants of an adsorbate by finite differences in our DFT code, 2 runs (82 atoms): 430 to 539 s each on 16 vCPUs (AMD EPYC)."]}